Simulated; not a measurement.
{"formula": "Y5ScN6", "space_group": "C2/m", "property": "point defect", "of": {"defect": "Zr on Y's site", "site": ["Y", "4g", 0, 0.335, 0]}, "method": {"name": "DD-RSH-CAM supercell at one k-point, with the atoms held where r²SCAN left them after a search in PBEsol, and corrected for its size", "program": "VASP 6.6.1, with our DFT code for the band gap and the permittivities, and pydefect 0.10.1 for the correction", "known_error": "Seventeen donors' levels were 0.19 eV from measured ones on average, but the six deeper than 0.1 eV were 0.4 off and the worst 1.7."}, "notes": ["Charges from +1 to −1 were calculated, in a supercell of 60 atoms whose images lie 9.7 Å apart. There, at one mean-value k-point, away from Γ, VASP relaxed twelve defect structures with PBEsol, and then, with r²SCAN, the best at each charge that the defect held. A relaxation stops, often at its first step in the second functional, once it is predicted to gain under 4 meV more in the first or 8 meV in the second, and that gain is counted. One that runs out of steps may have up to 50 meV left. The size correction (after Kumagai and Oba) uses a static permittivity of 94 to 135 by axis. Of three sites it is on the one that is lowest at a charge of +1, by 0.03 and 0.06 eV in PBEsol. Its other charges were started only there, and on another site its levels may differ.", "Only the nearest neighbours are listed, so longer bonds may be left out.", "A shallow level's depth isn't the hybrid's own, since the model takes its mass and permittivity from the study in r²SCAN."], "caution": "Some of these results are doubtful; see the notes after them.", "structure": {"cell": {"a": 5.923, "b": 10.26, "c": 5.92, "beta": 109.47}, "sites": [["Y", "2a", 0, 0, 0], ["Y", "4g", 0, 0.335, 0], ["Y", "4h", 0, 0.1669, 0.5], ["Sc", "2d", 0, 0.5, 0.5], ["N", "4i", 0.2568, 0, 0.7452], ["N", "8j", 0.2443, 0.3375, 0.7455]], "relaxed_in": "r²SCAN", "starting_structure": "a calculated one from the Alexandria database"}, "values": {"host_band_gap_eV": 1.07, "stable_charges": [1, 0], "transition_levels": [{"charges": "+1/0", "above_valence_band_eV": 1.07, "below_conduction_band_eV": 0.0, "kind": "shallow donor"}]}, "ground_state": {"method": "r²SCAN", "program": "our DFT code", "energy_above_hull_meV_per_atom": 35, "magnetic_order": "none"}, "notes_on_the_results": {"notes": ["VASP then ran DD-RSH-CAM on two of the defect's structures and on the perfect cell, with the atoms held. Those are the states that were stable in r²SCAN or might become so, with any other spin that lay lowest in PBEsol but that neither of the two could hold, and the hybrid hasn't tested any other charge. The valence-band top is the perfect cell's highest level, moved by r²SCAN's step from its k-point to the true top, and the gap of 1.1 eV is DD-RSH-CAM's by our DFT code. DD-RSH-CAM's share of exact exchange falls from 100% at short range to 10% at long range, which is the inverse of the crystal's electronic permittivity, and is half way between at 0.3 Å.", "As the Fermi level rises through the gap, the defect's charge goes from +1 to 0. (+1/0) is shallow: no deeper state of its electron was found, and a hydrogen-like model with a calculated band mass of 0.23 free-electron masses binds it by under 0.01 eV. No negative state was found to be stable in the gap.", "Counting from the valence-band top, the study from r²SCAN's energies, in HSE06's gap of 1.1 eV, has (+1/0) shallow, under 0.01 eV from the conduction-band bottom by a hydrogen-like model.", "At a charge of +1, it has 6 N at 2.25 to 2.33 Å, where Y had 6 N at 2.40 to 2.49 Å.", "In DD-RSH-CAM some of the charge is in a band at a charge of 0, so that state is left out.", "Where Zr has a partly filled d or f shell, its levels are less sure, since its structures and spins come from semilocal functionals, and a hybrid too can misplace such a shell. At a charge of −1 the extra electrons spread widely from each of the search's usual starting structures that settled in PBEsol, whose conduction band lies too low. So four distorted starting structures were relaxed again at a k-point where that band lies 0.83 eV higher. None gave a settled structure with those electrons localised in the gap. A DX centre isn't ruled out.", "These further numbers aren't settled. A state at a charge of 0 isn't counted, since some of the charge is in a band. If it is counted, then by DD-RSH-CAM's own states, at +1 and 0, (+1/0) lies 0.42 eV inside the conduction band. The energy of so spread an electron depends on the cell. At its one k-point, the perfect crystal's lowest empty level lies 0.66 eV above the conduction-band bottom, and the electron gains up to 0.20 eV by exchange with itself.", "The remaining notes are on the crystal's structure and ground state.", "At its size, the gap in r²SCAN is typically 20 to 40% too narrow, by our tests, and can be under half the real one."]}, "run_times": {"this_property": ["Our DFT code, r²SCAN DFPT permittivity and Born charges with their ground state (12 atoms, 135 k-points, 525-point k-mesh for the density and further k-points of its own for the field's response): 82 s on 16 vCPUs (AMD EPYC).", "Our DFT code, RPA@r²SCAN dielectric matrix at one q-point with its ground state (12 atoms, 3 k-points, 707 empty bands, 150 eV screening cutoff): 7 s on 16 vCPUs (AMD EPYC).", "Our DFT code, DD-RSH-CAM single point (12 atoms, 100 k-points): 71 s on 16 vCPUs (AMD EPYC).", "Our DFT code, DD-RSH-CAM's screened stand-in single point with band energies (12 atoms, 100 k-points, bands at 5 k-points): 1.9 min on 16 vCPUs (AMD EPYC).", "Our DFT code, r²SCAN single point (12 atoms, 4×4×4 k-mesh): 7 s on 4 vCPUs (AMD EPYC).", "Our DFT code, HSE06 single point with band energies (12 atoms, 100 k-points, bands at 5 k-points): 63 s on 16 vCPUs (AMD EPYC).", "Our DFT code, r²SCAN single point with band energies (12 atoms, 5×5×5 k-mesh, bands at 4 k-points): 13 s on 4 vCPUs (AMD EPYC).", "Our DFT code, r²SCAN DFPT Γ-point phonons, permittivity and Born charges with their ground state (12 atoms, 135 k-points, 525-point k-mesh for the density and further k-points of its own for the field's response): 1.7 min on 16 vCPUs (AMD EPYC).", "pydefect, finite-size charge corrections, 12 runs: 2 s each on 4 vCPUs (Intel Xeon), summing to 24 s.", "Its runs, timed or not, include those on the perfect crystal, and the semilocal search for the defect's structures."]}}